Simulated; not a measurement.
{"formula": "Na2Mn3Cl8", "space_group": "R-3m", "property": "Bader charges", "method": {"name": "r²SCAN+U (U = 1.7 eV on Mn), with Bader's analysis of the density", "program": "our DFT code", "known_error": "In our tests on over 100 crystals, our DFT code's and VASP's mean charges of an element differed by 0.01 e in the median, and by about 0.3 e at most, in perchlorates, where our DFT code's match a calculation with all the electrons."}, "notes": ["A Bader charge is not an oxidation state: in a salt it's usually smaller, and in an alloy it also counts how the atoms share the space.", "Our own script averages the atoms' charges, and gives any maximum of the density on a bond between two like atoms of a non-metal or metalloid to those atoms.", "The remaining notes are on the crystal's structure and ground state.", "In our tests on five chlorides and bromides, the gap in r²SCAN with a U was up to 1.5 eV too narrow.", "r²SCAN+U can choose the wrong magnetic order, or give one to a crystal that really has none."], "caution": "The crystal's structure or ground state is in some doubt; see the notes after the results.", "structure": {"cell": {"a": 7.46, "c": 19.616}, "sites": [["Na", "6c", 0, 0, 0.3418], ["Mn", "9d", 0.5, 0, 0.5], ["Cl", "6c", 0, 0, 0.0952], ["Cl", "18h", 0.1585, 0.8415, 0.2399]], "relaxed_in": "r²SCAN+U (U = 1.7 eV on Mn)", "starting_structure": "a measured one from the Crystallography Open Database"}, "values": {"mean_charges_e": {"Na": 0.89, "Mn": 1.46, "Cl": -0.77}, "mean_basin_volumes_Å3": {"Na": 9.8, "Mn": 11.4, "Cl": 31.3}}, "ground_state": {"method": "r²SCAN+U", "program": "our DFT code", "energy_above_hull_meV_per_atom": 1, "magnetic_order": "antiferromagnetic", "kind_of_order_is_decided_in_this_method": false}, "notes_on_the_results": {"notes": ["The basins leave out 4% of the cell, where the density is under 0.001 electrons per bohr³.", "The remaining notes are on the crystal's structure and ground state.", "The magnetic order is undecided, since the lowest states are too close to rank with confidence.", "The gap depends on the order: in r²SCAN+U and on the same k-points, another state, with a net moment of 15.0 μB per formula unit, has a gap that is 0.06 eV narrower."]}, "run_times": {"this_property": ["Our DFT code, r²SCAN+U single point with Bader charges (26 atoms, 64 k-points, spin-polarised): 21 s on 16 vCPUs (AMD EPYC)."]}}